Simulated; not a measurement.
{"formula": "FrCo(SO4)2", "space_group": "P-1", "property": "effective masses", "method": {"name": "r²SCAN+U without spin–orbit coupling or phonons, as the bare bands' conductivity masses, averaged over each edge's carriers at 300 K", "program": "The DFT code and BoltzTraP2 26.3.1"}, "notes": ["A carrier's mass is the harmonic mean over directions.", "The distance to the next band is the least at one k-point, among the states within 0.1 eV of the edge.", "Spin–orbit coupling on its heavy atoms can change the masses markedly.", "The moments are held in their order, which a real crystal may have lost at 300 K. Another order, even of nearly the same energy, can halve or double a heavy mass.", "Values are capped at 50 mₑ. A heavier mass is only rough, and the interpolation's noise can make it far too light.", "These masses can depend strongly on the U, and with the same U two codes differed by a quarter in one of our tests. Real carriers in such a crystal may hop as small polarons, which are left out.", "The remaining notes are on the crystal's structure and ground state.", "Nearly all the compounds of Fr from which the hull is built are copies of like elements' compounds, so a missing competing phase is likelier than usual.", "In our tests on oxides, the gap in r²SCAN with a U missed measured ones by 0.5 eV on average, and was about as often too wide as too narrow.", "r²SCAN+U can choose the wrong magnetic order, or give one to a crystal that really has none.", "With a U, an order of the d orbitals can distort a crystal far more than it really does."], "caution": "Some of these results are doubtful; see the notes after them.", "values": {"electron_mass_mₑ": "over 50", "electron_masses_by_direction_mₑ": {"at 2° from [110]": 32, "at 4° from [1−10]": "over 50", "at 3° from the normal to the ab plane": "over 50"}, "electron_density_of_states_mass_mₑ": 24, "effective_density_of_conduction_states_at_300_K_per_cm3": 3e+21, "distance_to_the_next_conduction_band_of_its_spin_eV": 0.16, "hole_mass_mₑ": 7.3, "hole_masses_by_direction_mₑ": {"at 18° from the normal to the bc plane": 4.8, "at 8° from [1−1−1]": 6.5, "at 19° from b": 20}, "hole_density_of_states_mass_mₑ": 9.9, "effective_density_of_valence_states_at_300_K_per_cm3": 7.9e+20, "distance_to_the_next_valence_band_of_its_spin_eV": 0.0}, "structure": {"cell": {"a": 4.838, "b": 4.863, "c": 9.103, "alpha": 89.06, "beta": 88.93, "gamma": 60.9}, "sites": [["Fr", "1a", 0, 0, 0], ["Co", "1b", 0, 0, 0.5], ["S", "2i", 0.3292, 0.3411, 0.3172], ["O", "2i", 0.0638, 0.6438, 0.3689], ["O", "2i", 0.2804, 0.076, 0.3746], ["O", "2i", 0.3313, 0.3339, 0.1574], ["O", "2i", 0.3661, 0.7029, 0.629]], "relaxed_in": "r²SCAN+U (U = 2.3 eV on Co)", "starting_structure": "a guess, made by putting other elements into another crystal's structure, with its cell estimated from like compounds, by learned potentials and a fit to DFT's volumes"}, "ground_state": {"method": "r²SCAN+U", "program": "dft", "energy_above_hull_meV_per_atom": 5, "magnetic_order": "antiferromagnetic", "kind_of_order_is_decided_in_this_method": false}, "notes_on_the_results": {"notes": ["Electrons: 32.2 mₑ at 2° from [110], 820 at 4° from [1−10] and 6200 at 3° from the normal to the ab plane, with a harmonic mean of 92. Their density-of-states mass, with all bands and valleys, is 24.3 mₑ. At the edge's own wavevector, the next band of its spin lies 0.21 eV higher. Among the states within 0.1 eV of the edge, that vertical distance falls to about 0.16 eV.", "The gap of these bands, 1.43 eV, is well under HSE06's, 2.70, but HSE06 can overstate the gaps of such compounds, so either may be the nearer.", "The magnetic cell is twice as large as the crystal's primitive cell. That folds the bands, so the next band can be the same one, brought from another wavevector.", "The remaining notes are on the crystal's structure and ground state.", "The crystal's relaxation began in space group P-3 with 12 atoms in the primitive cell, and didn't keep that symmetry."], "on_the_method": {"known_error": "We have no test on magnets or on bands as narrow as its electrons' and holes', whose masses depend strongly on the functional and the U, and whose real carriers often hop as small polarons."}}, "run_times": {"this_property": ["r²SCAN+U single point with band energies, 6 runs (24 atoms, 96 k-points, spin-polarised): from 84 s (bands at 1 k-point) to 6.7 min (bands at 310 k-points) on 16 vCPUs, summing to 16 min.", "BoltzTraP2, band interpolation and Boltzmann transport (24 atoms, 20 bands, 459 irreducible k-points): 7 s on 4 vCPUs (AMD EPYC).", "Together these used 4.4 vCPU-hours."]}}